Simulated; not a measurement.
{"formula": "Gd0.5La1.5Sn2O7", "space_group": "Fd-3m", "property": "random alloy", "of": {"alloy": "(Gd1-xLax)2Sn2O7", "x": 0.75}, "method": {"name": "r²SCAN on a special quasirandom cell of 88 atoms, at 0 K and without the entropy of mixing; the gap is HSE06's without spin–orbit coupling, from that cell's highest filled level to its lowest empty one", "program": "The DFT code, and icet 4.0 for the arrangement", "known_error": "In our tests on crystals other than halides to which it gave 4 to 6 eV, HSE06 missed 14 measured band gaps by 0.4 eV on average, nearly always too narrow, and 28 edges of absorption by as much, either way."}, "notes": ["The gap is that of one small arrangement, whose outermost levels may lie on a few atoms, so it can differ in a larger cell.", "In our tests two codes' mixing energies differed by up to 1.3 meV per atom, which here would be 0.04 eV in the interaction parameter.", "r²SCAN can choose the wrong magnetic order for an end member, or give one to a crystal that really has none.", "The cell holds only 4 Gd atoms, so it is a rough stand-in for a random alloy.", "The distances are means over each shared site's 8 nearest atoms."], "values": {"band_gap_eV": 4.44, "mixing_energy_meV_per_atom": 0.9, "interaction_parameter_eV_per_shared_site": 0.025, "formation_energy_eV_per_atom": -2.81, "net_spin_moment_μB_per_atom": 0.0, "mean_sizes_of_spin_moments_in_atomic_spheres_μB": {"Gd": 6.84}, "density_g_per_cm3": 6.97, "volume_Å3_per_atom": 13.79, "volume_above_vegards_law_percent": 0.0, "mean_nearest_neighbour_distances_Å": {"Gd–O": 2.49, "La–O": 2.55}}, "structure": {"origin_choice": 2, "cell": {"a": 10.665}, "sites": [[{"Gd": 0.25, "La": 0.75}, "16c", 0, 0, 0], ["Sn", "16d", 0.5, 0.5, 0.5], ["O", "8a", 0.125, 0.125, 0.125], ["O", "48f", 0.4188, 0.125, 0.125]], "relaxed_in": "r²SCAN", "starting_structure": "one between the relaxed Gd2Sn2O7 and La2Sn2O7, both begun in the structure of Gd2Sn2O7, which is a calculated one from the Materials Project"}, "ground_state": {"method": "r²SCAN", "program": "dft", "energy_above_hull_meV_per_atom": 1}, "notes_on_the_results": {"notes": ["The cell's spins were started in the antiferromagnetic order that was found for Gd2Sn2O7. No other start was tried, so a lower state may exist, and a real alloy's spins may be disordered. The mixing energy is taken from each end member's own lowest state, which for La2Sn2O7 has no moments.", "The structure is the supercell's average, in Gd2Sn2O7's symmetry, and the atoms lie up to 0.09 Å from its sites. A learned potential took the relaxation's first steps, and DFT finished it.", "The formation energy is relative to ferromagnetic hcp Gd, double hcp La, grey Sn and O₂ molecules."]}, "run_times": {"this_property": ["r²SCAN single point, 8 runs (22 atoms, spin-polarised): from 6 s (3×3×3 k-mesh, light settings) to 40 s (5×5×5 k-mesh) on 4 vCPUs, summing to 2.2 min.", "r²SCAN single point, 2 runs (44 atoms, 32 k-points, spin-polarised, light settings): 14 to 15 s each on 16 vCPUs (AMD EPYC).", "r²SCAN relaxation (22 atoms, 3×3×3 k-mesh, spin-polarised, 5 steps): 15 s on 4 vCPUs (Intel Xeon 6975P-C).", "r²SCAN single point with band energies (22 atoms, 5×5×5 k-mesh, bands at 51 k-points, spin-polarised): 4 s on one H100 GPU.", "r²SCAN single point with band energies, 2 runs (22 atoms, spin-polarised): 25 s (3×3×3 k-mesh, bands at 10 k-points) and 68 s (5×5×5 k-mesh, bands at 4 k-points) on 4 vCPUs (Intel Xeon).", "r²SCAN+SOC single point with band energies (22 atoms, 3×3×3 k-mesh, bands at 10 k-points): 99 s on 16 vCPUs (AMD EPYC).", "The learned potential PET-MAD, first guess at the structure, which DFT may not use (22 atoms): 12 s on 4 vCPUs (AMD EPYC).", "r²SCAN single point, 2 runs (22 atoms): 10 s (3×3×3 k-mesh, spin-polarised) and 11 s (5×5×5 k-mesh) on 4 vCPUs (AMD EPYC).", "r²SCAN single point (88 atoms, 36 k-points, spin-polarised): 4.2 min on 16 vCPUs (AMD EPYC).", "r²SCAN relaxation (22 atoms, 3×3×3 k-mesh, 4 steps): 9 s on 4 vCPUs (AMD EPYC).", "r²SCAN relaxation (88 atoms, 12 k-points, spin-polarised, 4 steps): 2.2 min on 16 vCPUs (AMD EPYC).", "r²SCAN single point with band energies, 2 runs (22 atoms, 3×3×3 k-mesh): 7 s (bands at 2 k-points) and 16 s (bands at 20 k-points) on 4 vCPUs (AMD EPYC).", "r²SCAN single point with band energies, 2 runs (88 atoms, 36 k-points, spin-polarised): 4.1 min (bands at 7 k-points) and 6.8 min (bands at 36 k-points) on 16 vCPUs (AMD EPYC).", "The learned potential PET-OMat, relaxations of the shaken end members, with the choice of their supercell (88 atoms): 32 s on 4 vCPUs (AMD EPYC).", "icet and the learned potential PET-OMat, search for a special quasirandom structure, and its relaxation to start DFT from (88 atoms): 16 s on 4 vCPUs (Intel Xeon).", "HSE06 single point (88 atoms, 8 k-points, spin-polarised): 3.8 min on 32 vCPUs (AMD EPYC).", "Together these used 7.6 vCPU-hours and 4 s of an H100.", "Of these, the runs added for a random alloy's supercell (methods run: r²SCAN, a learned potential, HSE06) used 7.1 vCPU-hours and 4 s of an H100.", "A calculation may also rest on runs that weren't added for it.", "Its runs, timed or not, include those on its pure end members."]}}